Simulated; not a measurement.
{"formula": "C16H13BrN2O4S", "space_group": "P-1", "property": "Bader charges", "method": {"name": "r²SCAN+rVV10, with Bader's analysis of the density", "program": "our DFT code", "known_error": "In our tests on over 100 crystals, our DFT code's and VASP's mean charges of an element differed by 0.01 e in the median, and by about 0.3 e at most, in perchlorates, where our DFT code's match a calculation with all the electrons."}, "notes": ["Sites are numbered by element in the order of the structure's list, and are given only where an element's atoms differ by 0.05 e or more.", "A Bader charge is not an oxidation state: in a salt it's usually smaller, and in an alloy it also counts how the atoms share the space.", "Our own script averages the atoms' charges, and gives any maximum of the density on a bond between two like atoms of a non-metal or metalloid to those atoms.", "The remaining notes are on the crystal's structure and ground state.", "In a crystal of molecules, the gap in r²SCAN+rVV10 was typically 35 to 45% narrower than by G₀W₀ in our tests."], "structure": {"cell": {"a": 7.596, "b": 9.207, "c": 11.808, "alpha": 70.37, "beta": 79.91, "gamma": 78.73}, "sites": [["C", "2i", 0.0157, 0.4208, 0.229], ["C", "2i", 0.1024, 0.5969, 0.5647], ["C", "2i", 0.1024, 0.306, 0.1632], ["C", "2i", 0.1146, 0.559, 0.1988], ["C", "2i", 0.2064, 0.046, 0.9047], ["C", "2i", 0.2143, 0.0417, 0.7879], ["C", "2i", 0.2129, 0.0167, 0.5452], ["C", "2i", 0.2459, 0.4758, 0.6167], ["C", "2i", 0.2889, 0.4586, 0.7358], ["C", "2i", 0.2929, 0.9196, 0.9889], ["C", "2i", 0.3065, 0.912, 0.7548], ["C", "2i", 0.3117, 0.9085, 0.6315], ["C", "2i", 0.3488, 0.3884, 0.5474], ["C", "2i", 0.3875, 0.7898, 0.9591], ["C", "2i", 0.3926, 0.7866, 0.8418], ["C", "2i", 0.4109, 0.8138, 0.4806], ["H", "2i", 0.0212, 0.2127, 0.1854], ["H", "2i", 0.0507, 0.6379, 0.2501], ["H", "2i", 0.1138, 0.3652, 0.0657], ["H", "2i", 0.1187, 0.6214, 0.102], ["H", "2i", 0.1158, 0.1174, 0.5514], ["H", "2i", 0.134, 0.1459, 0.9304], ["H", "2i", 0.1462, 0.1401, 0.7222], ["H", "2i", 0.2374, 0.2564, 0.1888], ["H", "2i", 0.2533, 0.5191, 0.2206], ["H", "2i", 0.3154, 0.4038, 0.458], ["H", "2i", 0.456, 0.6942, 0.0264], ["H", "2i", 0.462, 0.6852, 0.8168], ["H", "2i", 0.4774, 0.7308, 0.3316], ["O", "2i", 0.0088, 0.3367, 0.3567], ["O", "2i", 0.081, 0.6491, 0.458], ["O", "2i", 0.165, 0.5284, 0.8051], ["O", "2i", 0.4306, 0.3894, 0.7756], ["N", "2i", 0.423, 0.7922, 0.5937], ["N", "2i", 0.4893, 0.28, 0.5852], ["S", "2i", 0.2618, 0.9749, 0.4121], ["Br", "2i", 0.2746, 0.9284, 0.1486]], "relaxed_in": "r²SCAN+rVV10", "starting_structure": "a measured one from the Crystallography Open Database"}, "values": {"mean_charges_e": {"C": 0.36, "H": 0.11, "O": -1.19, "N": -1.31, "S": 0.33, "Br": -0.08}, "charges_of_unlike_sites_e": {"C1": 0.91, "C2": 1.6, "C3": 0.0, "C4": -0.03, "C5": 0.02, "C6": -0.03, "C7": -0.28, "C8": 0.03, "C9": 1.59, "C10": -0.12, "C11": 0.0, "C12": 0.5, "C13": 0.53, "C14": 0.01, "C15": -0.02, "C16": 1.0, "H1": 0.05, "H2": 0.05, "H3": 0.04, "H4": 0.03, "H5": 0.16, "H6": 0.07, "H7": 0.06, "H8": 0.05, "H9": 0.06, "H10": 0.16, "H11": 0.11, "H12": 0.08, "H13": 0.52, "O1": -1.14, "O2": -1.24, "O3": -1.14, "O4": -1.23, "N1": -1.26, "N2": -1.36}, "mean_basin_volumes_Å3": {"C": 9.0, "H": 6.2, "O": 16.0, "N": 14.1, "S": 22.9, "Br": 32.9}}, "ground_state": {"method": "r²SCAN+rVV10", "program": "our DFT code", "energy_above_hull_meV_per_atom": 254, "magnetic_order": "none"}, "notes_on_the_results": {"notes": ["The remaining notes are on the crystal's structure and ground state.", "Its volume ends 6% smaller than in the measured structure from which it began. The calculation leaves out thermal and zero-point expansion."]}, "run_times": {"this_property": ["Our DFT code, r²SCAN+rVV10 single point with Bader charges (74 atoms, 60 k-points): 37 s on 16 vCPUs (AMD EPYC)."]}}